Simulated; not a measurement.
{"formula": "Fe3F8·2H2O", "space_group": "P-1", "property": "band gap and magnetic moments under pressure", "method": {"name": "r²SCAN+U (U = 2.5 eV on Fe), from cells of slightly less and more volume with the shape and atoms relaxed, at 0 K", "program": "dft", "known_error": "In our tests of r²SCAN on nine mostly stiff crystals without moments, the gap's dE/d ln V was on average 1.0 eV from the measured one and its dE/dP 7 meV per GPa, though a soft crystal's error per GPa can be many times that, and those tests say nothing of a magnet's slopes."}, "notes": ["The remaining notes are on the crystal's structure and ground state.", "The crystal's structure is within 0.1 Å of space group C2/m.", "In our tests on five chlorides and bromides, the gap in r²SCAN with a U was up to 1.5 eV too narrow. We have tested no fluoride, whose gap may be several eV too narrow.", "r²SCAN+U can choose the wrong magnetic order, or give one to a crystal that really has none.", "With a U, an order of the d orbitals can distort a crystal far more than it really does."], "caution": "The crystal's structure or ground state is in some doubt; see the notes after the results.", "values": {"gap_slope_with_pressure_meV_per_GPa": -40.2, "gap_slope_with_log_volume_eV": 1.89, "least_direct_gap_slope_with_log_volume_eV": 1.78, "log_moment_slope_with_log_volume": 0.02, "hydrostatic_bulk_modulus_GPa": 47.0}, "structure": {"cell": {"a": 5.297, "b": 5.3, "c": 7.389, "alpha": 71.39, "beta": 71.06, "gamma": 89.12}, "sites": [["Fe", "1a", 0, 0, 0], ["Fe", "1e", 0.5, 0.5, 0], ["Fe", "1f", 0.5, 0, 0.5], ["O", "2i", 0.2507, 0.7531, 0.4428], ["H", "2i", 0.1084, 0.8192, 0.3895], ["H", "2i", 0.3149, 0.6068, 0.3929], ["F", "2i", 0.1636, 0.0643, 0.7126], ["F", "2i", 0.1728, 0.6738, 0.0612], ["F", "2i", 0.3035, 0.1938, 0.0023], ["F", "2i", 0.4347, 0.3437, 0.2873]], "relaxed_in": "r²SCAN+U (U = 2.5 eV on Fe)", "starting_structure": "a measured one from the Crystallography Open Database"}, "ground_state": {"method": "r²SCAN+U", "program": "dft", "energy_above_hull_meV_per_atom": 0, "band_gap_eV": 0.75, "magnetic_order": "ferrimagnetic", "kind_of_order_is_decided_in_this_method": false}, "notes_on_the_results": {"notes": ["With 2% less and more volume (steps of 0.02 in ln V), and the shape and atoms relaxed, in the same magnetic order, the pressure changes by +1.01 and −0.87 GPa, which is a bulk modulus of 47.0 GPa. Each 1% of volume changes a by 0.40%, b by 0.38% and c by 0.16%, and the angles too.", "The r²SCAN+U gap changes by −38 meV when squeezed and by +38 meV when stretched, so dE/d ln V is 1.89 eV and dE/dP is −40.2 meV per GPa.", "The least direct gap changes by −36 meV when squeezed and by +36 meV when stretched, so its dE/d ln V is 1.78 eV and its dE/dP is −37.9 meV per GPa.", "The integral of the spin density's size, which is 0.78 μB per atom, changes by −0.05% when squeezed and by +0.04% when stretched, so d ln m/d ln V is 0.02. The net moment doesn't change.", "The remaining notes are on the crystal's structure and ground state.", "The crystal's relaxation began in space group C2/m with 17 atoms in the primitive cell, and didn't keep that symmetry.", "The magnetic order is undecided, since the lowest states are too close to rank with confidence."]}, "run_times": {"this_property": ["r²SCAN+U relaxation in a fixed cell, 9 runs (17 atoms, 245 k-points, spin-polarised): from 26 s (1 step) to 2.2 min (6 steps) on 16 vCPUs (AMD EPYC), summing to 13 min.", "r²SCAN+U single point with band energies, 3 runs (17 atoms, 245 k-points, bands at 110 k-points, spin-polarised): 30 to 41 s each on 16 vCPUs (AMD EPYC), summing to 1.7 min.", "Together these used 3.8 vCPU-hours."]}}